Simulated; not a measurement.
{"title": "A matched pair for the selective deposition of HfO₂: HfCl₄, with no inhibitor, on oxidised Mo and on SiO₂", "precursor": "HfCl₄ [hafnium tetrachloride]", "series": ["Selective deposition: HfCl₄ [hafnium tetrachloride], with no inhibitor, on two surfaces. The first is each member in turn, and the second is amorphous SiO₂ with 4.1 OH per nm²", "Selective deposition: each precursor, with no inhibitor, on two surfaces. The first is amorphous MoO₃ with 4.1 OH per nm² (a model of molybdenum's native oxide), and the second is amorphous SiO₂ with 4.1 OH per nm²"], "method": "Plane-wave PAW DFT, on periodic slabs. Learned potentials quenched any glass and proposed the poses and paths, and r²SCAN+rVV10 refined the lowest, so it gives the structures, bond lengths and charges. The other functionals' energies are single points on those structures, with hybrids only where the slab has a gap. A lower pose or path may exist, and only a few sorts of first reaction were searched.", "known_errors": "Such calculations failed our test of whether they predict a measured selectivity. A kinetic rule, which we fixed beforehand, turned their energies into a call of growth on one surface, on the other, or with no selectivity. It was right for 22 of 50 published cases (44%), where always saying “no selectivity” is right for 25. Of the 25 selective cases it got 6 and had 3 backwards, and it called 9 of the other 25 selective. Where all the functionals agreed it was right for 19 of 38. On 24 further cases it got 11, as does that same guess. This tests the slabs, the energies and that rule together, and says nothing of any one energy's accuracy. The simpler comparisons of rates that are given here weren't tested themselves, and neither they nor the methods' agreement should be read as a forecast of whether or where a film grows. Each surface is one small, ideal patch, which is taken to stay as it is. A rate is that of the most reactive site that was found, however scarce, so a face with few such sites can seem as reactive as one with many. Steps, grain boundaries, dirt, later reactions, the precursor's decomposition in the gas and the growth of nuclei are left out, so a ratio of first steps' rates isn't a film's selectivity. This method's transition states missed our check against measurements: r²SCAN+rVV10 put 18 of 19, mostly of small molecules on silicon and metals, lower against the gas than experiments do, and was off by 0.38 eV on average (76% of their mean size, or 3.7 decades in a rate at 250 °C), and rev-vdW-DF2 by 0.30 eV (59%). A second check judged r²SCAN+rVV10's mean errors by pass marks that we fixed beforehand. Its measurements are mostly of small molecules, and its desorptions mostly of weakly bound ones, near 200 K. The 55 free-energy barriers to desorption from metals were 22% off, mostly too high, which passes, but is no better than guessing one value for all (rev-vdW-DF2 was 30% off, mostly too low, and misses). Without Au and Ag r²SCAN+rVV10's error is 32%, which would miss. The 31 on bare oxides and graphite were 18% off, which passes (rev-vdW-DF2 was 29% off, and misses). The 20 prefactors of desorption were 1.5 decades off, mostly too high, which only just passes, but is no better than guessing one value for all. The 16 free-energy barriers to a first reaction on metals were 26% off, mostly too low, which misses (rev-vdW-DF2 was 26% off, mostly too low, and misses). The 14 free-energy barriers to a layer's decomposition on metals were 51% off, mostly too high, which misses, and is no better than guessing one value for all (rev-vdW-DF2 was 50% off, and misses). The worst was four times too high, in a perfect layer that left its fragments no free site, and 3 more layers gave no value. The 10 chances that a precursor reacts at a collision were 4.2 decades off, too high in 8, which misses, and is no better than guessing one value for all (rev-vdW-DF2 was 4.0 decades off, too high in 8, and misses). About half of those references are our estimates from the dose that saturates a face, whereas the calculation is for its best site. The 12 chances that H₂ or CH₄ reacts at a collision with a metal were 1.6 decades off, too high in 12, which passes (rev-vdW-DF2 was 1.0 decades off, too high in 10, and passes). The 43 full layers' densities were 27% off, which misses. On metals the outcome was right for 42 of 43 molecules that react on heating, and 18 of 27 that leave whole, which misses. Another 5 of its slowest cases hadn't ended. No rate was checked for a precursor of Mo, Ru or Hf, on a native oxide, or for any precursor on a layer. The SiO₂ slab isn't in its lowest form. The values here count from the slab as it was prepared, unless they say otherwise.", "definitions": "Energies are electronic ones, in eV, with no zero-point term. A binding energy, a top and a reaction energy count from the surface and the molecule apart, and are negative where they lie lower. A reaction's top is its highest saddle, or what stands in for one, and its products may lie higher still. Its barrier is that top above the whole molecule's bound state, as it's given. No barrier was searched between that state and the gas or a path's start, so the desorption barrier is taken as the binding's size. A reaction's values are those of the site where its path was followed, and its product may lie lower at another. A table of the fastest reaction's rates takes each method's own fastest at each temperature. A star marks what is bound to the surface, and ·H a molecule or ligand that has taken up a hydrogen.", "rates": {"about": "Rates are by transition-state theory, from each named method's energies on r²SCAN+rVV10's structures, with a value for each temperature. The spread is the range of the methods' logarithms. rev-vdW-DF2 and optB88-vdW are close kin, so their agreement shows little. Gases are ideal, with their translation, rigid rotation, symmetry number and spin. Calculated vibrations are r²SCAN+rVV10's harmonic ones, of the whole molecule and of the surface's light atoms that it engages. A small imaginary one counts as real, and any under 50 cm⁻¹ is raised to that. Estimated vibrations come from a rule of ours, which turns a gas's rigid motions into soft vibrations and is fitted to calculated ones, so their prefactors are only typical ones. On 919 calculated states, most of them outside that fit, it misses the free energy's thermal part by 12% on average (about 13-fold in a rate at 280 °C), and by far more with bulky ligands, so it's shifted to match a like calculated state where there is one. Every site is taken to cover 0.2 nm², to match the calculated one, to ignore its neighbours and to trap each molecule that strikes it while it's empty. Desorption follows from that by detailed balance. “At once” marks a constant over kT/h, about 10¹³ s⁻¹, where this theory fails and no spread is given. A reaction's rate is how fast an unreacted site is converted for good, if that were its only reaction. A product can fall back until its by-product leaves, or until a further step uses it up, which is assumed to take a second. Only the time that a site spends unreacted is counted, so a rate can exceed that step's. The rate includes the wait for a molecule, so it can't exceed the collisions, and methods that all reach that limit may still differ on the barrier. Tunnelling, other conformers and a weakly bound molecule's free gliding are left out, so the spread isn't the whole error. These are single steps on an ideal face, and not rates of growth.", "celsius": [150, 250, 350], "pressures_Pa": {"precursor": 10}}, "surfaces": {"oxidised Mo": {"is": "amorphous MoO₃ with 4.1 OH per nm² (a model of molybdenum's native oxide)", "note": "This is one patch of 1.5 nm² of one glass, whose sites differ from each other and from other patches'. It has a hollow about 5 Å deep. All of its Mo is Mo(VI), where a real native oxide has lower oxides and the metal beneath it, which can take or give electrons.", "slab's_band_edges_from_the_vacuum_eV": {"r²SCAN+rVV10": {"highest_filled": -8.36, "lowest_empty": -6.07}, "HSE06-D3(BJ)": {"highest_filled": -9.15, "lowest_empty": -5.84}}}, "SiO₂": {"is": "amorphous SiO₂ with 4.1 OH per nm²", "note": "This is one patch of 1.5 nm² of one glass, whose sites differ from each other and from other patches'. It has strained small rings, and hollows about 5 Å deep.", "slab's_band_edges_from_the_vacuum_eV": {"r²SCAN+rVV10": {"highest_filled": -8.15, "lowest_empty": -1.93}, "HSE06-D3(BJ)": {"highest_filled": -9.09, "lowest_empty": -1.75}}}}, "precursor_on_the_clean_surfaces": {"oxidised Mo": {"cell": "1.46 nm², 105 atoms before the gas, 1×1 k-points and 540 eV", "doubts": ["Some of these results are doubtful; see the notes after them."], "whole_molecule": {"held_by": "2 bonds between its Hf and the face's O, 1 bond between its Cl and the face's Mo and 2 hydrogen bonds between its Cl and the face's H", "shortest_distances_Å": {"its Hf to the face's O": 2.16, "its Cl to the face's Mo": 2.8, "its Cl to the face's H": 2.08}, "its_most_stretched_bond": "Hf–Cl, by 14%", "bader_charge_of_the_bound_molecule_e": 0.04, "binding_energy_eV": {"r²SCAN+rVV10": -1.42, "rev-vdW-DF2": -1.02, "optB88-vdW": -1.31, "HSE06-D3(BJ)": -1.11, "ωB97M-V": -1.25, "spread": "0.40 eV (28%)"}, "vibrations": "calculated", "desorption": {"log10_prefactor_per_second_at_250_C": 17.4, "log10_rate_constant_per_second": {"r²SCAN+rVV10": [1.6, 4.7, 6.7], "rev-vdW-DF2": [6.3, 8.4, 9.9], "optB88-vdW": [2.9, 5.7, 7.6], "HSE06-D3(BJ)": [5.3, 7.7, 9.2], "ωB97M-V": [3.6, 6.3, 8.1], "spread": [4.7, 3.7, 3.2]}}}, "fastest_reaction_by_r²SCAN+rVV10_at_250_C": {"equation": "O–H* + HfCl₄ → O–HfCl₃* + HCl", "sort": "exchange of its Cl with the face's O–H", "lengths_at_its_top_Å": {"O–H, parting": 1.4, "H–Cl, forming": 1.42, "Hf–O, forming": 2.15}, "barrier_eV": {"r²SCAN+rVV10": 0.74, "rev-vdW-DF2": 0.53, "optB88-vdW": 0.65, "HSE06-D3(BJ)": 0.59, "ωB97M-V": 0.81, "spread": "0.28 eV (38%)"}, "top_eV": {"r²SCAN+rVV10": -0.68, "rev-vdW-DF2": -0.49, "optB88-vdW": -0.66, "HSE06-D3(BJ)": -0.51, "ωB97M-V": -0.44, "spread": "0.24 eV (35%)"}, "desorption_barrier_of_the_by_product_eV": {"r²SCAN+rVV10": 0.61, "rev-vdW-DF2": 0.5, "optB88-vdW": 0.6, "HSE06-D3(BJ)": 0.55, "ωB97M-V": 0.54, "spread": "0.11 eV (18%)"}, "vibrations": "calculated", "log10_prefactor_per_second_at_250_C": 12.7}, "log10_rate_of_the_fastest_reaction_per_site_per_second": {"r²SCAN+rVV10": [2.8, 4.0, 3.9], "rev-vdW-DF2": [4.0, 3.7, 3.2], "optB88-vdW": [4.0, 4.1, 3.9], "HSE06-D3(BJ)": [4.0, 3.7, 3.3], "ωB97M-V": [3.6, 3.5, 2.9], "spread": [1.2, 0.6, 1.0]}, "other_reactions": [{"equation": "HfCl₄ → HfCl₃* + Cl*", "doubts": ["Some of these results are doubtful; see the notes after them."], "r²SCAN+rVV10": {"top_eV": -0.71, "reaction_energy_eV": -1.01}, "notes_on_the_results": {"doubts": ["Its top is a constrained structure, and no saddle.", "At 250 °C its product mostly falls back."]}}], "notes_on_the_results": {"doubts": ["The face has rearranged under the bound molecule, in that 1 of its Mo–O and 1 of its O–H bonds parted. The binding includes that, and no barrier to it was searched for.", "D3's coefficients for Mo switch near these structures, by a step of about 0.18 eV for each such atom, so HSE06-D3(BJ)'s values are less sure."]}}, "SiO₂": {"cell": "1.45 nm², 101 atoms before the gas, 1×1 k-points and 540 eV", "whole_molecule": {"held_by": "2 bonds between its Hf and the face's O and 2 hydrogen bonds between its Cl and the face's H", "shortest_distances_Å": {"its Hf to the face's O": 2.32, "its Cl to the face's H": 2.36}, "its_most_stretched_bond": "Hf–Cl, by 6%", "bader_charge_of_the_bound_molecule_e": -0.04, "binding_energy_eV": {"r²SCAN+rVV10": -1.32, "rev-vdW-DF2": -1.03, "optB88-vdW": -1.28, "HSE06-D3(BJ)": -1.36, "ωB97M-V": -1.44, "spread": "0.41 eV (31%)"}, "vibrations": "calculated", "desorption": {"log10_prefactor_per_second_at_250_C": 17.4, "log10_rate_constant_per_second": {"r²SCAN+rVV10": [3.0, 5.7, 7.6], "rev-vdW-DF2": [6.4, 8.5, 9.9], "optB88-vdW": [3.5, 6.2, 8.0], "HSE06-D3(BJ)": [2.5, 5.4, 7.3], "ωB97M-V": [1.6, 4.6, 6.7], "spread": [4.8, 3.9, 3.2]}}}, "fastest_reaction_by_r²SCAN+rVV10_at_250_C": {"equation": "O–H* + HfCl₄ → O–HfCl₃* + HCl", "sort": "exchange of its Cl with the face's O–H", "lengths_at_its_top_Å": {"O–H, parting": 1.39, "H–Cl, forming": 1.43, "Hf–O, forming": 2.1}, "barrier_eV": {"r²SCAN+rVV10": 0.59, "rev-vdW-DF2": 0.57, "optB88-vdW": 0.59, "HSE06-D3(BJ)": 0.63, "ωB97M-V": 0.72, "spread": "0.15 eV (25%)"}, "top_eV": {"r²SCAN+rVV10": -0.73, "rev-vdW-DF2": -0.47, "optB88-vdW": -0.69, "HSE06-D3(BJ)": -0.73, "ωB97M-V": -0.72, "spread": "0.26 eV (36%)"}, "desorption_barrier_of_the_by_product_eV": {"r²SCAN+rVV10": 0.5, "rev-vdW-DF2": 0.4, "optB88-vdW": 0.49, "HSE06-D3(BJ)": 0.43, "ωB97M-V": 0.49, "spread": "0.10 eV (20%)"}, "vibrations": "calculated", "log10_prefactor_per_second_at_250_C": 12.5}, "log10_rate_of_the_fastest_reaction_per_site_per_second": {"r²SCAN+rVV10": [4.2, 4.1, 4.0], "rev-vdW-DF2": [4.1, 3.7, 3.1], "optB88-vdW": [4.2, 4.1, 4.0], "HSE06-D3(BJ)": [4.2, 4.1, 4.0], "ωB97M-V": [4.1, 4.1, 4.0], "spread": [0.1, 0.4, 0.9]}}}, "comparison": {"about": "These are calculated steps on ideal slabs, and no forecast of whether or where a film grows, even where the methods agree. A rule that we built on such steps called 22 of 50 published cases of selective deposition rightly (44%), where always saying “no selectivity” gets 25. What follows comes from the same states as the rates above. The precursor's uptake is how often an empty site gains it for at least a second. Where the bound molecule stays that long, every collision is assumed to count, less any that a calculated saddle before that state turns back. Otherwise it's the collisions times the chance of its likeliest reaction that leaves its central atom there. It has a range where a product can fall back or carry that atom off, or where the whole molecule, if it ignored its neighbours, would fill most sites but leaves within a second, as the further step that uses that state up takes a second or no time. Where r²SCAN+rVV10 has a by-product leave within that second, its calculated exit is the further step, and gives no range.", "log10_of_the_precursor's_uptake_on_oxidised Mo_over_that_on_SiO₂": {"r²SCAN+rVV10": [0.0, -0.1, -0.2], "rev-vdW-DF2": [-0.1, 0.0, 0.2], "optB88-vdW": [0.0, 0.0, -0.1], "HSE06-D3(BJ)": [-0.2, -0.4, -0.7], "ωB97M-V": [-0.2, -0.6, -1.1], "spread": [0.2, 0.6, 1.3]}, "at_250_C": "By r²SCAN+rVV10, on oxidised Mo the precursor is taken up by reacting (O–H* + HfCl₄ → O–HfCl₃* + HCl), at about 10^4 s⁻¹. On SiO₂ the precursor is taken up by reacting (O–H* + HfCl₄ → O–HfCl₃* + HCl), at about 10^4 s⁻¹. Its calculated uptake is within tenfold on the two by all 5 methods. It's over 1 s⁻¹ on both by all 5 methods."}, "run_times": {"about": "Measured hours of all the calculations that this pair draws on, most of which other records share. A card is a GPU.", "programs": ["dft", "dft", "PET-MAD-S 1.6.0", "simple-dftd3 1.7"], "r²SCAN+rVV10": {"core_hours": 150.3}, "rev-vdW-DF2": {"core_hours": 4.35}, "optB88-vdW": {"core_hours": 3.89}, "HSE06-D3(BJ)": {"core_hours": 2.24, "card_hours": 0.07}, "ωB97M-V": {"core_hours": 7.53, "card_hours": 0.16}, "searches, and other runs": {"core_hours": 102.95, "card_hours": 0.09}}}